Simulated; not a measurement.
{"fragment": "AlH3(N(CH3)3)", "formula": "AlC3H12N", "covered_by": "Al*, 24 in the cell, or 17.2 a nm²", "face": "Al₃Ta(110)", "about": "Part of a network of reactions for the thermal atomic layer deposition of Al3Ta on itself. The slab was cut from the crystal at rev-vdW-DF2's lattice (a = 3.846, c = 8.550 Å), and is 8.1 Å thick, with its lowest 57% of atoms held and Al outermost. In rev-vdW-DF2 it had the lowest surface energy of 23 endings of 9 low-index faces that aren't polar, each in its smallest cell, at chemical potentials midway between those of the film's equilibria with its two neighbouring solids. In rev-vdW-DF2's tests of this slab with Cl, CO and an adatom, a finer k-mesh than the energies' moved an energy of adsorption by up to 0.01 eV (0.7%), a wider cell (where the site was the same) by 0.01 eV (0.6%), and more held layers by 0.04 eV (2.3%), where the percentages are of those energies' mean size.", "method": "Plane-wave PAW DFT in our DFT code. rev-vdW-DF2 made the structures and vibrations, from starts that learned potentials proposed, and r²SCAN+rVV10, optB88-vdW and RPBE are single points on those structures. optB88-vdW is close kin to rev-vdW-DF2, so their agreement shows little. RPBE has no dispersion, so it binds large fragments too weakly, to the slab and to each other. A star marks what is adsorbed. Energies are electronic, with no zero-point energy unless they say so. PET-MAD ran with D3 dispersion. The slab is Al66Ta18, with its lowest 48 atoms held, in a cell of 1.40 nm² by 30 Å, with a dipole correction. Its k-mesh is 2×2 shifted for structures and 3×3 for energies, which are extrapolated from a Gaussian smearing of 0.2 eV. Each energy had a search for lower electronic states. rev-vdW-DF2's also tested for a magnet, and the other methods have spin only where it found one. In a bond or a structure the slab's atoms are marked (s) and the layer's (l), and z is from the slab's highest atom under the layer alone. Atoms count as bonded within 1.22 times the sum of their covalent radii plus 0.1 Å, and hollows of different stacking aren't told apart. Wavenumbers are with the slab held still, so by the reduced mass the stretch of a bond to one of its atoms is too low, by up to about half where that atom is much the lighter. The layer is held still too, so the stretch of a heavy atom's bond to one of its light atoms can be several times too low. The layer serves as the surface. Its atoms stay near their places in the lowest arrangement found in which all touch the slab, and none of the slab's moves by over about 1.8 Å. Each energy is taken against that layer alone. Whatever the equation names is added to the whole layer. Whether such a layer would form, or last at a process's temperature, isn't tested here.", "the_layer_alone_in_rev-vdW-DF2": {"copies_by_their_bonds": {"Al to 1 Al": 12, "Al to 5 Al": 6, "Al to 4 Al and 1 Ta": 6}, "contacts_of_bonding_length_between_copies": {"Al–Al": 72}}, "known_errors": ["Against 9 binding energies of H, O and small molecules on Ru, Rh and Ir, derived from measurements, the mean absolute error was 0.33 eV (29% of the mean size) in rev-vdW-DF2, 0.49 (43%) in r²SCAN+rVV10, 0.33 (29%) in optB88-vdW and 0.29 (25%) in RPBE. In rev-vdW-DF2, all of them were too strong. RPBE's error is mostly that of NH₃ and two alkanes, which it binds too weakly or not at all. In rev-vdW-DF2, 7 differences between them of over 0.2 eV (0.61 on average) were 25% off, and 100% had the right sign. So rev-vdW-DF2 missed our pass mark (0.2 eV and 25%, with differences under 50% off and 85% right in sign). Trends between faces are barely tested. No measured case had a halogen, a precursor or a large ligand, or was on Mo or a compound.", "In all 26 whole reactions that were checked against tabulated enthalpies (of metal halides, carbonyls and RuO₄), all four methods put the way from the gaseous precursor to the film too far uphill, by a mean 1.6 to 1.9 eV a molecule (47% to 57% of the mean size). Their spread doesn't show this error, and how it's shared among the steps is unknown.", "That check is of clean faces. Among spectators only two values were checked, water's binding among O on Ru and CO's barrier to burning among O on Rh (with 0.44 of a layer, against the measured 0.5), and the mean absolute error was 0.18 eV (20% of the mean size) in rev-vdW-DF2, 0.33 (37%) in r²SCAN+rVV10, 0.18 (21%) in optB88-vdW and 0.27 (30%) in RPBE. These are too few for a pass.", "A lower arrangement may exist. A fragment that is no step's reactant has seldom had such a start.", "Of 161 random states and tops on covered faces, a search twice as long from another seed found one lower by over 0.1 eV for 29 (18%), by 1.12 eV at most, and only a higher one for 25. It found one for 1 of the 2 that had none.", "In 14 random cases with no spin in the narrower cells, VASP's r²SCAN+rVV10 gave the saddles' heights over their two ends within 0.008 eV of this program's on average (1.0% of their mean size), and 0.04 eV at worst."], "search": "The learned potential PET-MAD relaxed 112 starts, and then 96 changes to the lowest. The starts brought the free molecule down onto the layer, and as that could bond its centre to the surface, 72 more were docked. Another learned potential relaxed the lowest again, with more starts. DFT relaxed 5 of the proposed structures.", "reaction": "AlH3(N(CH3)3)(g) → AlH3(N(CH3)3)*", "its_energy_eV": {"covered": {"rev-vdW-DF2": -0.79, "r²SCAN+rVV10": -1.03, "optB88-vdW": -0.74, "RPBE": -0.01, "range": "1.02 eV, 159% of their mean size (0.29 eV without RPBE)", "signs": "too near zero to tell"}, "clean": {"rev-vdW-DF2": -1.6, "r²SCAN+rVV10": -1.83, "optB88-vdW": -1.53, "RPBE": -0.76}}, "rise_from_the_clean_face_eV": {"rev-vdW-DF2": 0.81, "r²SCAN+rVV10": 0.8, "optB88-vdW": 0.79, "RPBE": 0.74, "range": "0.07 eV, 9% of their mean size (0.02 eV without RPBE)", "signs": "agree"}, "in_rev-vdW-DF2": {"bonded": "Al to 5 Al; H to 1 Al (×3)", "bonded_on_the_clean_face": "Al to 4 Al and 1 Ta; H to 1 Al (×3)", "bonds_to_the_slab_Å": {"Al1–Al(l)": [2.74, 2.75, 2.78, 2.96, 2.99], "H15–Al(l)": [1.74], "H16–Al(l)": [1.77], "H17–Al(l)": [1.77]}, "own_bonds_Å": {"Al1–N6": 2.09, "C2–N6": 1.49, "N6–C7": 1.49, "N6–C11": 1.48, "Al1–H15": 1.79, "Al1–H16": 1.77, "Al1–H17": 1.76}, "bader_charge_e": -0.91, "bader_charges_e": {"Al1": 1.6, "C2": 0.28, "N6": -1.12, "C7": 0.28, "C11": 0.29}, "work_function_eV": {"the_layer_alone": 4.35, "with_it": 3.07}, "wavenumbers_cm-1": "42 53 65 111 147 168 234 236 272 292 299 318 412 416 461 492 591 741 798 974 981 1015 1033 1037 1079 1081 1135 1152 1211 1224 1226 1294 1387 1389 1410 1422 1430 1433 1434 1447 1453 1462 2926 2927 2932 3003 3005 3011 3041 3044 3048", "structure_Å": "Al1 0.00 0.00 4.17; C2 -0.11 1.77 6.54; H3 0.98 1.87 6.44; H4 -0.41 1.96 7.59; H5 -0.61 2.49 5.88; N6 -0.51 0.39 6.16; C7 -1.98 0.25 6.34; H8 -2.50 0.97 5.69; H9 -2.30 -0.76 6.07; H10 -2.24 0.45 7.40; C11 0.19 -0.60 7.01; H12 -0.07 -0.44 8.07; H13 -0.11 -1.61 6.71; H14 1.27 -0.49 6.87; H15 -1.20 -1.33 4.25; H16 1.45 1.00 4.40; H17 1.13 -1.34 4.33; Al(l) 0.04 -0.13 1.39; Al(l) -1.35 1.92 2.76; Al(l) 1.52 1.89 2.87; Al(l) 1.45 -2.18 2.80; Al(l) -1.49 -2.18 2.76"}, "run_times": ["a search for a fragment's layers with the learned potential PET-MAD (114 atoms): 2,377 s on 16 vCPUs (AMD EPYC).", "anneals by molecular dynamics, and relaxations with a learned potential, and not DFT (108 atoms): 143 s on one shared H100.", "relaxations with a learned potential, and not DFT, 2 runs (108 to 125 atoms): 1 to 18 s each on one shared H100.", "rev-vdW-DF2 relaxation of a slab in our DFT code, 7 runs (108 to 125 atoms): 69 to 594 s each on 16 vCPUs (AMD EPYC, Intel Xeon).", "rev-vdW-DF2 single point on a slab in our DFT code, with a search for lower electronic states, 4 runs (108 to 125 atoms): 59 to 614 s each on 16 vCPUs (AMD EPYC, Intel Xeon).", "a search for a fragment's poses with the learned potential PET-MAD (125 atoms): 1,219 s on 16 vCPUs (AMD EPYC).", "r²SCAN+rVV10 single point on a slab in our DFT code, with a search for lower electronic states, 2 runs (108 to 125 atoms): 211 to 368 s each on 16 vCPUs (AMD EPYC, Intel Xeon).", "optB88-vdW single point on a slab in our DFT code, with a search for lower electronic states, 2 runs (108 to 125 atoms): 53 to 77 s each on 16 vCPUs (AMD EPYC).", "RPBE single point on a slab in our DFT code, with a search for lower electronic states, 2 runs (108 to 125 atoms): 61 to 183 s each on 16 vCPUs (Intel Xeon).", "rev-vdW-DF2 force constants of an adsorbate by finite differences in our DFT code, 3 runs (125 atoms): 798 to 2,007 s each on 16 vCPUs (Intel Xeon)."]}